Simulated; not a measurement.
{"formula": "CeThPu2P4", "space_group": "P2/m", "property": "magnetic ground state among collinear orders", "method": {"name": "r²SCAN", "program": "dft", "known_error": "On compounds of Ce, Yb and the actinides in our tests, it told rightly whether a magnet has a net moment or is an antiferromagnet in 29 of 41, and gave moments to 30 of 43 that have no magnetic order."}, "notes": ["The moments are spins alone, and a site's is that within a sphere whose radius is about 0.4 of its atom's shortest bond.", "A label such as Pu1 counts that element's sites, in the structure's order.", "The values with spin–orbit coupling rest on a further run, with no atom moved and the spins started along c. All the others leave it out. A small change in Ce's spin doesn't show that the coupling matters little.", "r²SCAN leaves the 4f electron of trivalent Ce at the Fermi level, which can make an insulator a metal. A partly filled 4f shell has several states in r²SCAN, and a calculation can end in one that is up to 0.1 eV per atom above the lowest.", "A partly filled 5f shell has several states in r²SCAN, and a calculation can end in one that is up to 0.1 eV per atom above the lowest, with another gap and another ranking of the magnetic orders. In our tests, r²SCAN's volumes for metals with moments on plutonium ran from 6% too small to 10% too large.", "The moments on plutonium are the spins alone, without the orbital moment, which opposes the spin and is usually as large or larger. The real moments on plutonium, and their order, may be quite different, and in many such metals they vanish. With five 5f electrons plutonium's real moment is about 1 μB at most, and with six it is zero, so a larger spin here doesn't mean a larger real moment.", "The fillings of the 5f orbitals in these states weren't compared, so some of the difference between them may not be a coupling of the spins.", "In our tests on intermetallic compounds and pnictides of trivalent Ce, HSE06 closed so narrow a gap in about half, and widened it in most others. So the gap in r²SCAN can be too wide as well as too narrow, and the crystal may be a metal.", "The moment on Ce is the spin alone, without the orbital moment, which opposes the spin and is usually larger."], "caution": "Some of these results are doubtful; see the notes after them.", "structure": {"cell": {"a": 7.128, "b": 4.105, "c": 7.114, "beta": 109.38}, "sites": [["Ce", "1a", 0, 0, 0], ["Th", "1f", 0, 0.5, 0.5], ["Pu", "1e", 0.5, 0.5, 0], ["Pu", "1g", 0.5, 0, 0.5], ["P", "2m", 0.2536, 0, 0.7503], ["P", "2n", 0.2554, 0.5, 0.2529]], "relaxed_in": "r²SCAN", "starting_structure": "a calculated one from the Alexandria database"}, "values": {"magnetic_order": "antiferromagnetic", "kind_of_order_is_decided_in_this_method": true, "net_moment_μB_per_formula_unit": 0.0, "site_moments_μB": {"Ce": [0.81, -0.81], "Pu1": [4.79, -4.79], "Pu2": [4.75, -4.75], "P1": [0.07, -0.07], "P2": [0.08, -0.08]}, "with_spin_orbit": {"sizes_of_spin_moments_μB": {"Ce": 0.8, "Pu": 4.55}}, "without_it_on_the_same_k_points": {"sizes_of_spin_moments_μB": {"Ce": 0.81, "Pu": 4.77}}, "list_of_orders": [{"order": "the ground state's order (spins opposed in none of the Pu1–Pu1 pairs at 4.11 Å, none of the Pu1–Pu2 pairs at 4.11 Å, half of the Pu1–Pu1 pairs at 7.12 Å and half of the Ce–Pu2 pairs at 4.12 Å)", "energy_meV_per_magnetic_atom": -38}, {"order": "parallel spins", "energy_meV_per_magnetic_atom": 0}, {"order": "spins opposed in all of the Pu1–Pu1 pairs at 4.11 Å, half of the Pu1–Pu2 pairs at 4.11 Å, all of the Pu1–Pu1 pairs at 7.12 Å and none of the Ce–Pu2 pairs at 4.12 Å", "energy_meV_per_magnetic_atom": 21}]}, "ground_state": {"method": "r²SCAN", "program": "dft", "energy_above_hull_meV_per_atom": 0}, "notes_on_the_results": {"notes": ["By their coarse meshes of k-points, the list's energies can be several meV off.", "Pu spins are parallel out to 4.11 Å, and opposed in half of the Pu1–Pu1 pairs at 7.12 Å and in half of the Pu2–Pu2 pairs at 7.12 Å. Ce spins are parallel out to 4.11 Å, and opposed in half of the Ce–Ce pairs at 7.12 Å and in half at 8.22 Å. The spins form (100) layers 3.4 Å apart, two up and two down.", "This is the lowest state found from 16 collinear starts. The list's distances and energies, per Ce or Pu atom, are from rougher runs with fewer k-points, on the structure relaxed from parallel spins. With the full k-points, and relaxed only where that promised a gain, this state lies 39 meV per Ce or Pu atom below parallel spins. Relaxing this order promised next to no gain, so its structure is the one to which the parallel start relaxed. The list leaves out further states, from +22 up."]}}